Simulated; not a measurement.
{"formula": "ErPdSb", "space_group": "F-43m", "property": "the elastic constants, and the bulk, shear and Young's moduli", "method": {"name": "small strains, starting from the crystal as relaxed in revPBE+D3", "program": "our DFT code", "run_in": "revPBE+D3", "as_run": ["Our DFT code strained the relaxed crystal, in revPBE+D3."], "in_general": "The cell is strained slightly along each independent direction, its atoms are relaxed, and the elastic constants are read from the stresses, in the ground state's own method and magnetic order. The moduli are Hill's means for a dense polycrystal at 0 K. They say how a perfect crystal gives at first, and nothing of when it yields or breaks. Our DFT code, VASP or ABINIT gives the forces and stresses, and our own scripts fit the constants to them. Outside our DFT code they also relax the atoms, and they correct VASP's stress for its cutoff.", "caveats": ["Our PAW files hold the 4f electrons of Er in the core, as those of a trivalent ion, so its 4f moments and levels are left out unless a method treats that shell by name."]}, "notes": ["Our DFT code strained the relaxed crystal, in revPBE+D3."], "values": {"bulk_modulus_in_GPa": 103, "shear_modulus_in_GPa": 51, "Young's_modulus_in_GPa": 132}, "structure": {"cell": {"a": 6.448}, "sites": [["Er", "4a", 0, 0, 0], ["Pd", "4c", 0.25, 0.25, 0.25], ["Sb", "4b", 0.5, 0.5, 0.5]], "relaxed_in": "revPBE+D3", "starting_structure": "a calculated one from the Materials Project"}, "notes_on_the_results": {"notes": ["Elastic constants in GPa (atoms relaxed under strains of about 1%): C₁₁ = 165, C₁₂ = 72.5, C₄₄ = 54.8.", "A polycrystal, by Hill's mean: bulk modulus 103 GPa, shear modulus 51.2 GPa, Young's modulus 132 GPa, Poisson's ratio 0.29."]}, "run_times": {"this_calculation": ["Our DFT code, revPBE+D3 relaxation in a fixed cell for the elastic constants, 2 runs (3 atoms, 16×16×16 k-mesh): 18 s (3 steps) and 20 s (4 steps) on 16 vCPUs (AMD EPYC)."]}}